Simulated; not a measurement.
{"material": "amorphous SiO₂/largely crystalline HfO₂ with an oxide layer of 50% Mg and 50% Sm", "family": "dipole layers between amorphous silica and largely crystalline hafnia", "design": {"dopant": "Mg", "codopant": "Sm", "share": 50}, "added_cations_1e14_per_cm2": {"Mg": 3.63, "Sm": 3.63}, "method": "Learned potentials made this structure. NEP89 quenched the two films, and PET-MAD relaxed them, and then, with every mass set to 25 u, melted the middle of the stack at 5000 K, held it at 3200 K for 4.5 ps, cooled it to 1400 K in 9 ps and then to 100 K, and relaxed it. r²SCAN in our DFT code at 500 eV (PAW, Γ point, dipole correction) then relaxed it for up to 12 steps, towards 0.12 eV/Å. Atoms tagged 0 stayed where the potentials put them, and those tagged 2 moved as one body. The undoped stacks' and crystalline oxides' values were calculated beforehand in our DFT code, with the same PAW files. A threshold shift is the vacuum step of a blank, which is the same stack with a layer of HfO₂, less this stack's. The learned potential is poor for open 4f shells, so it melted Y in place of Sm, and only the DFT relaxation tells the two apart. There Sm is trivalent, with its 4f electrons held in the core, so their levels are left out of the gap.", "check_against_measurements": "This method missed its check: for six elements, differences between mean shifts were 0.32 V off, where 0.25 was allowed and predicting no change gives 0.44. That supports a large change's direction, and not its size. The other quantities are unchecked. No measured shift was compared for Sm.", "limits": "There is no silicon channel, gate metal or fixed charge, and the layer was put at the interface by hand. The potentials have no explicit long-range electrostatics. PET-MAD's energies favour large dipoles more than r²SCAN's do, so it probably exaggerates differences between layers. The slab's free faces can set its gap. The melt's height is fixed by an assumed volume for each oxide, which the added thickness mostly repeats.", "note": "This is one small glass. Its step scatters from glass to glass by 0.6 to 1.2 V, depending on the layer, so only the mean of many is a prediction. A state's shares are as our DFT code divides it among the atoms, and another division would give other shares.", "caution": "Some of these results are doubtful; see the notes after them.", "zero_of_the_shifts": "The blank only adds HfO₂ to HfO₂, which should shift nothing, yet its vacuum step lies 0.26 ± 0.05 V from that of the stack with no layer, for an unknown cause. So the zero of these shifts is unsure by about that much, and those from the blank were mostly more negative than the measured ones.", "threshold_shift_of_all_cells_V": {"mean": -0.436, "standard_error": 0.072, "cells": 128, "mean_from_the_stack_with_no_layer": -0.172}, "r2SCAN": {"vacuum_step_hafnia_less_silica_eV": -1.636, "slab_gap_eV": 4.177, "highest_filled_state_shares": {"O": 0.95, "Si": 0.04, "Hf": 0.0, "Mg": 0.01, "Sm": 0.0}, "lowest_empty_state_shares": {"O": 0.42, "Si": 0.0, "Hf": 0.58, "Mg": 0.0, "Sm": 0.0}, "threshold_shift_V": -0.75, "largest_force_left_eV_per_angstrom": 0.153, "dopants": {"Mg": {"effective_coordination_number": 4.01, "oxygen_bond_angstrom": 2.014, "share_of_its_oxygens_on_Si": 0.53, "share_of_its_oxygens_on_Hf": 0.47}, "Sm": {"effective_coordination_number": 5.97, "oxygen_bond_angstrom": 2.349, "share_of_its_oxygens_on_Si": 0.61, "share_of_its_oxygens_on_Hf": 0.48}}, "Si_O_Si_bridges": 41, "oxygens_on_one_Si": 15, "O_O_bonds": 0}, "structure_from_the_learned_potentials": {"cell_angstrom": [10.5, 10.5, 29.0], "elements": "O Si Si Si O O O Si O O O Si Si O Si O Si Si Si O Si O O Si O O O Si Si O O O O O Si O O Si O O Si O O O O Si O O Si O O O O Si O Si O O O Si Si O O Si O O O O O O O O Hf O O Hf O O O O Hf O O Hf Hf O Hf O O O Hf O Hf O O O O O Hf O Hf O O O Hf O O Hf O O Hf Hf O O Hf O O O O Hf Hf O O O O Hf O Hf O O Hf O O O Hf O O O Hf O Hf O O Hf O Mg Mg O Sm O Mg O O Sm O O O O Mg Sm Sm O", "tags": "111000111110010001101110010110011100010110000011001010110000011100100001212122111212211222111112212121112212111121222211221111222212112222221121111111111111111111", "positions_angstrom": [[2.834, 1.82, 15.35], [2.705, 8.118, 14.034], [6.378, 7.372, 9.355], [1.159, 3.825, 6.19], [6.919, 7.622, 6.206], [6.469, 1.469, 6.427], [10.022, 4.166, 10.192], [8.835, 3.505, 11.173], [2.082, 9.204, 12.996], [9.909, 0.307, 13.885], [5.441, 8.403, 10.243], [8.874, 3.632, 6.516], [10.361, 4.846, 8.691], [2.195, 6.575, 13.754], [3.841, 4.795, 5.994], [1.033, 4.197, 7.777], [7.846, 0.888, 7.105], [7.823, 0.956, 10.293], [4.796, 9.936, 10.041], [4.77, 3.497, 5.595], [8.829, 1.166, 13.119], [9.568, 0.789, 10.225], [5.325, 0.183, 14.393], [8.081, 8.376, 7.09], [1.217, 0.791, 8.427], [0.931, 3.255, 14.077], [1.856, 8.238, 7.608], [7.787, 7.372, 14.114], [0.343, 0.056, 9.595], [8.982, 2.022, 6.809], [10.392, 9.069, 9.059], [9.269, 6.717, 14.208], [6.904, 6.21, 10.306], [7.093, 7.161, 12.655], [2.26, 1.358, 7.324], [3.602, 4.779, 7.593], [3.718, 9.927, 8.817], [2.413, 10.425, 12.017], [2.317, 4.683, 5.402], [7.868, 0.396, 11.958], [2.32, 2.496, 13.922], [7.567, 8.204, 8.649], [1.594, 2.268, 6.175], [10.159, 4.002, 5.564], [4.715, 6.122, 5.672], [6.066, 3.047, 6.478], [4.325, 7.962, 13.72], [6.067, 0.369, 10.356], [0.318, 7.854, 8.083], [0.245, 6.421, 8.857], [1.418, 10.387, 10.794], [8.157, 9.908, 6.548], [9.346, 2.58, 12.422], [4.162, 3.597, 8.535], [2.471, 1.383, 12.741], [6.844, 5.738, 11.833], [7.372, 3.883, 5.954], [3.384, 2.216, 8.136], [7.768, 0.681, 8.69], [3.17, 9.232, 7.441], [5.41, 7.195, 6.682], [4.07, 3.803, 10.103], [8.153, 4.779, 11.981], [6.097, 1.653, 14.326], [5.585, 6.609, 8.197], [2.811, 0.039, 6.548], [3.953, 10.118, 11.459], [9.612, 7.793, 6.962], [8.996, 4.578, 7.838], [4.389, 8.449, 6.75], [5.712, 3.369, 8.05], [7.586, 8.945, 14.326], [4.442, 0.113, 23.17], [9.723, 8.86, 19.329], [5.914, 0.114, 21.785], [6.128, 1.923, 18.232], [3.15, 8.871, 23.542], [8.435, 7.113, 21.59], [2.151, 0.269, 17.838], [2.004, 8.959, 19.902], [0.7, 1.857, 18.238], [8.438, 3.614, 21.592], [4.502, 8.898, 19.492], [4.442, 3.614, 23.172], [7.026, 5.367, 22.076], [0.225, 5.488, 16.08], [1.066, 5.309, 17.938], [5.91, 7.115, 21.783], [0.343, 1.863, 23.593], [0.343, 8.865, 23.595], [3.947, 3.466, 16.07], [9.621, 8.442, 16.344], [8.57, 3.531, 19.449], [7.288, 1.868, 19.95], [2.179, 5.257, 19.834], [3.189, 0.115, 21.584], [5.59, 8.863, 23.598], [7.24, 8.909, 19.926], [9.694, 3.614, 23.173], [4.609, 1.878, 19.805], [1.776, 5.368, 22.071], [2.044, 1.973, 19.839], [7.522, 3.327, 17.838], [10.02, 0.43, 17.495], [1.78, 1.866, 22.069], [0.658, 7.117, 21.78], [7.395, 7.109, 17.771], [7.03, 1.864, 22.078], [2.284, 3.572, 17.58], [10.321, 3.743, 18.395], [3.446, 0.118, 19.454], [8.407, 7.247, 19.529], [5.914, 3.615, 21.786], [7.688, 5.338, 19.971], [1.778, 8.866, 22.068], [0.663, 0.116, 21.779], [0.341, 5.365, 23.595], [5.588, 5.365, 23.598], [9.86, 6.374, 18.348], [3.422, 3.486, 19.453], [9.692, 7.115, 23.172], [8.44, 0.108, 21.592], [5.067, 8.404, 16.728], [2.342, 8.712, 15.502], [7.329, 0.222, 17.863], [8.671, 0.077, 19.352], [3.187, 3.616, 21.588], [9.697, 0.112, 23.172], [8.401, 5.367, 23.546], [8.403, 1.866, 23.547], [9.018, 6.651, 16.437], [3.147, 5.37, 23.542], [4.709, 6.154, 18.646], [4.41, 5.379, 15.689], [7.028, 8.864, 22.076], [3.183, 7.124, 21.586], [0.662, 3.617, 21.78], [3.151, 1.867, 23.541], [4.439, 7.116, 23.171], [5.591, 1.864, 23.598], [3.307, 7.279, 19.491], [7.727, 1.39, 14.406], [8.401, 8.864, 23.548], [5.561, 6.58, 16.895], [3.448, 3.722, 13.794], [4.712, 3.433, 11.849], [6.02, 9.263, 18.276], [7.72, 2.618, 10.416], [5.951, 9.375, 12.787], [9.844, 1.713, 19.714], [8.941, 10.141, 15.459], [7.134, 6.496, 15.352], [5.614, 2.364, 15.748], [0.799, 8.96, 17.758], [5.454, 5.2, 12.39], [4.773, 3.512, 17.912], [4.752, 0.395, 17.811], [5.748, 2.317, 12.952], [4.119, 5.779, 13.738], [0.46, 5.304, 13.954], [3.818, 10.236, 15.98], [2.056, 7.08, 17.906]]}, "structure_after_r2SCAN": {"cell_angstrom": [10.5, 10.5, 29.0], "elements": "O Si Si Si O O O Si O O O Si Si O Si O Si Si Si O Si O O Si O O O Si Si O O O O O Si O O Si O O Si O O O O Si O O Si O O O O Si O Si O O O Si Si O O Si O O O O O O O O Hf O O Hf O O O O Hf O O Hf Hf O Hf O O O Hf O Hf O O O O O Hf O Hf O O O Hf O O Hf O O Hf Hf O O Hf O O O O Hf Hf O O O O Hf O Hf O O Hf O O O Hf O O O Hf O Hf O O Hf O Mg Mg O Sm O Mg O O Sm O O O O Mg Sm Sm O", "tags": "111000111110010001101110010110011100010110000011001010110000011100100001212122111212211222111112212121112212111121222211221111222212112222221121111111111111111111", "positions_angstrom": [[3.47, 1.906, 15.189], [2.943, 8.258, 14.004], [6.4, 7.35, 9.344], [1.159, 3.825, 6.19], [6.919, 7.622, 6.206], [6.469, 1.469, 6.427], [10.098, 4.193, 10.171], [8.942, 3.52, 11.131], [2.191, 9.208, 12.942], [10.241, 0.296, 13.645], [5.453, 8.37, 10.23], [8.874, 3.632, 6.516], [10.361, 4.846, 8.691], [2.568, 6.696, 13.762], [3.841, 4.795, 5.994], [1.033, 4.197, 7.777], [7.846, 0.888, 7.105], [7.911, 0.991, 10.266], [4.825, 9.92, 10.029], [4.77, 3.497, 5.595], [9.169, 1.223, 12.981], [9.623, 0.826, 10.16], [5.851, 0.327, 14.134], [8.081, 8.376, 7.09], [1.217, 0.791, 8.427], [1.118, 3.004, 14.433], [1.856, 8.238, 7.608], [8.27, 7.36, 13.999], [0.384, 0.042, 9.589], [8.982, 2.022, 6.809], [10.392, 9.069, 9.059], [9.769, 6.733, 14.028], [7.044, 6.227, 10.265], [7.413, 7.13, 12.623], [2.26, 1.358, 7.324], [3.602, 4.779, 7.593], [3.718, 9.927, 8.817], [2.477, 10.462, 11.993], [2.317, 4.683, 5.402], [8.037, 0.497, 11.934], [2.545, 2.483, 13.958], [7.567, 8.204, 8.649], [1.594, 2.268, 6.175], [10.159, 4.002, 5.564], [4.715, 6.122, 5.672], [6.066, 3.047, 6.478], [4.585, 8.238, 13.761], [6.168, 0.278, 10.414], [0.318, 7.854, 8.083], [0.245, 6.421, 8.857], [1.441, 10.407, 10.802], [8.157, 9.908, 6.548], [9.672, 2.632, 12.282], [4.162, 3.597, 8.535], [2.594, 1.407, 12.73], [7.002, 5.759, 11.795], [7.372, 3.883, 5.954], [3.384, 2.216, 8.136], [7.768, 0.681, 8.69], [3.17, 9.232, 7.441], [5.41, 7.195, 6.682], [4.093, 3.81, 10.105], [8.23, 4.73, 11.973], [6.542, 1.81, 14.23], [5.585, 6.609, 8.197], [2.811, 0.039, 6.548], [3.999, 10.168, 11.411], [9.612, 7.793, 6.962], [8.996, 4.578, 7.838], [4.389, 8.449, 6.75], [5.712, 3.369, 8.05], [8.04, 8.935, 14.204], [5.247, 0.287, 22.974], [10.443, 9.042, 19.223], [6.72, 0.288, 21.589], [6.851, 2.037, 17.97], [3.955, 9.045, 23.346], [9.24, 7.286, 21.395], [2.917, 0.446, 17.684], [2.773, 9.101, 19.715], [1.453, 2.048, 18.112], [9.243, 3.787, 21.396], [5.262, 9.001, 19.34], [5.247, 3.788, 22.977], [7.831, 5.54, 21.88], [0.865, 5.613, 15.914], [1.778, 5.487, 17.746], [6.714, 7.289, 21.587], [1.148, 2.037, 23.397], [1.148, 9.039, 23.399], [4.561, 3.531, 15.907], [10.154, 8.57, 16.165], [9.291, 3.676, 19.247], [8.038, 1.994, 19.718], [2.852, 5.422, 19.667], [3.994, 0.288, 21.388], [6.395, 9.036, 23.402], [7.982, 9.081, 19.725], [10.499, 3.787, 22.977], [5.364, 2.068, 19.536], [2.581, 5.542, 21.875], [2.826, 2.18, 19.665], [8.23, 3.491, 17.63], [10.761, 0.604, 17.43], [2.584, 2.039, 21.874], [1.463, 7.291, 21.584], [8.054, 7.184, 17.647], [7.834, 2.038, 21.882], [3.011, 3.744, 17.394], [11.038, 3.928, 18.226], [4.218, 0.267, 19.266], [9.157, 7.43, 19.347], [6.719, 3.789, 21.59], [8.469, 5.497, 19.785], [2.584, 9.04, 21.872], [1.468, 0.289, 21.583], [1.146, 5.539, 23.399], [6.393, 5.539, 23.403], [10.634, 6.633, 18.146], [4.223, 3.741, 19.25], [10.497, 7.288, 22.976], [9.245, 0.282, 21.396], [5.667, 8.277, 16.681], [2.666, 8.911, 15.457], [8.092, 0.324, 17.58], [9.424, 0.265, 19.135], [3.992, 3.79, 21.392], [10.502, 0.286, 22.976], [9.206, 5.54, 23.35], [9.208, 2.04, 23.351], [9.659, 6.754, 16.26], [3.952, 5.544, 23.346], [5.374, 6.041, 18.653], [5.019, 5.426, 15.51], [7.833, 9.038, 21.88], [3.988, 7.297, 21.39], [1.467, 3.79, 21.584], [3.956, 2.041, 23.345], [5.244, 7.29, 22.975], [6.396, 2.038, 23.402], [4.053, 7.423, 19.312], [8.162, 1.599, 14.255], [9.206, 9.037, 23.353], [6.23, 6.48, 16.862], [3.324, 3.915, 13.54], [4.693, 3.617, 11.903], [6.78, 9.313, 18.086], [7.794, 2.641, 10.42], [6.332, 9.371, 12.582], [10.597, 1.909, 19.578], [9.351, 10.163, 15.289], [7.708, 6.481, 15.276], [6.192, 2.3, 15.766], [1.49, 9.082, 17.554], [5.543, 5.384, 12.293], [5.505, 3.677, 17.653], [5.537, 0.401, 17.667], [5.907, 2.787, 13.173], [4.444, 6.052, 13.736], [0.974, 5.11, 13.769], [4.49, 10.196, 15.824], [2.876, 7.176, 17.682]]}, "notes_on_the_results": {"known_limit": "Where our DFT code holds a lanthanide's 4f shell in the core, it uses pslibrary's PAW files with an added f projector. That projector was set by agreement with VASP, so a repeat in VASP isn't wholly independent. "}, "run_times": ["melt and quench of 2 cells with the learned potential PET-MAD, 64 runs (162 atoms): 2,073 to 5,385 s each on 4 vCPUs (AMD EPYC, Intel Xeon).", "r²SCAN relaxation in our DFT code, 128 runs (162 atoms): 126 to 837 s each on 16 vCPUs (AMD EPYC, Intel Xeon).", "HSE06 single point in our DFT code, 4 runs (162 atoms): 454 to 574 s each on 16 vCPUs (AMD EPYC)."]}